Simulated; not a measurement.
{"formula": "Sr2FeO3F", "space_group": "P4/nmm", "property": "band gap and magnetic moments under pressure", "method": {"name": "r²SCAN+U (U = 2.5 eV on Fe), from cells of slightly less and more volume with the shape and atoms relaxed, at 0 K", "program": "dft", "known_error": "In our tests of r²SCAN on nine mostly stiff crystals without moments, the gap's dE/d ln V was on average 1.0 eV from the measured one and its dE/dP 7 meV per GPa, though a soft crystal's error per GPa can be many times that, and those tests say nothing of a magnet's slopes."}, "notes": ["The remaining notes are on the crystal's structure and ground state.", "In our tests on oxides, the gap in r²SCAN with a U missed measured ones by 0.5 eV on average, and was about as often too wide as too narrow.", "r²SCAN+U can choose the wrong magnetic order, or give one to a crystal that really has none."], "caution": "Some of these results are doubtful; see the notes after them.", "structure": {"origin_choice": 2, "cell": {"a": 3.865, "c": 13.154}, "sites": [["Sr", "2c", 0.25, 0.25, 0.1045], ["Sr", "2c", 0.25, 0.25, 0.3771], ["Fe", "2c", 0.25, 0.25, 0.7719], ["O", "2c", 0.25, 0.25, 0.9174], ["O", "4f", 0.75, 0.25, 0.2544], ["F", "2c", 0.25, 0.25, 0.5658]], "relaxed_in": "r²SCAN+U (U = 2.5 eV on Fe)", "starting_structure": "a measured one from the Crystallography Open Database"}, "values": {"gap_slope_with_pressure_meV_per_GPa": -6.1, "gap_slope_with_log_volume_eV": 0.66, "least_direct_gap_slope_with_log_volume_eV": 0.32, "log_moment_slope_with_log_volume": 0.13, "hydrostatic_bulk_modulus_GPa": 109}, "ground_state": {"method": "r²SCAN+U", "program": "dft", "energy_above_hull_meV_per_atom": 3, "band_gap_eV": 2.79, "magnetic_order": "antiferromagnetic"}, "notes_on_the_results": {"notes": ["With 2% less and more volume (steps of 0.02 in ln V), and the shape and atoms relaxed, in the same magnetic order, the pressure changes by +2.29 and −2.09 GPa, which is a bulk modulus of 109 GPa. Each 1% of volume changes a by 0.31% and c by 0.37%.", "The r²SCAN+U gap changes by −15 meV when squeezed and by +12 meV when stretched, so dE/d ln V is 0.66 eV and dE/dP is −6.1 meV per GPa.", "The least direct gap changes by −8 meV when squeezed and by +5 meV when stretched, so its dE/d ln V is 0.32 eV and its dE/dP is −2.9 meV per GPa.", "The integral of the spin density's size, which is 0.65 μB per atom, changes by −0.24% when squeezed and by +0.27% when stretched, so d ln m/d ln V is 0.13.", "A slope of under 1 eV in the volume is within the method's error, so even its sign is unsure."]}, "run_times": {"this_property": ["r²SCAN+U relaxation in a fixed cell, 6 runs (28 atoms, 100 k-points, spin-polarised): from 1.7 min (2 steps) to 6.9 min (7 steps) on 16 vCPUs, summing to 21 min.", "r²SCAN+U single point with band energies, 3 runs (28 atoms, 100 k-points, bands at 23 k-points, spin-polarised): 23 to 81 s each on 16 vCPUs, summing to 2.8 min.", "Together these used 6.5 vCPU-hours."]}}